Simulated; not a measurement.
{"formula": "MgPd9Sb2", "space_group": "P4/mmm", "property": "Bader charges", "method": {"name": "r²SCAN, with Bader's analysis of the density", "program": "our DFT code", "known_error": "In our tests on over 100 crystals, our DFT code's and VASP's mean charges of an element differed by 0.01 e in the median, and by about 0.3 e at most, in perchlorates, where our DFT code's match a calculation with all the electrons."}, "notes": ["Sites are numbered by element in the order of the structure's list, and are given only where an element's atoms differ by 0.05 e or more.", "A Bader charge is not an oxidation state: in a salt it's usually smaller, and in an alloy it also counts how the atoms share the space.", "Our own script averages the atoms' charges, and gives any maximum of the density on a bond between two like atoms of a non-metal or metalloid to those atoms.", "Electrons between the atoms, as in an electride, count as an atom's unless the density has a maximum there.", "The values leave out spin–orbit coupling."], "structure": {"cell": {"a": 3.995, "c": 11.938}, "sites": [["Mg", "1a", 0, 0, 0], ["Pd", "1c", 0.5, 0.5, 0], ["Pd", "2e", 0, 0.5, 0.5], ["Pd", "2h", 0.5, 0.5, 0.3356], ["Pd", "4i", 0, 0.5, 0.1647], ["Sb", "2g", 0, 0, 0.3239]], "relaxed_in": "r²SCAN", "starting_structure": "a calculated one from the Alexandria database"}, "values": {"mean_charges_e": {"Mg": 1.61, "Pd": -0.33, "Sb": 0.7}, "charges_of_unlike_sites_e": {"Pd1": -0.56, "Pd2": -0.19, "Pd3": -0.22, "Pd4": -0.41}, "mean_basin_volumes_Å3": {"Mg": 5.5, "Pd": 16.8, "Sb": 16.9}}, "ground_state": {"method": "r²SCAN", "program": "our DFT code", "energy_above_hull_meV_per_atom": 12, "magnetic_order": "none"}, "run_times": {"this_property": ["Our DFT code, r²SCAN single point with Bader charges (12 atoms, 486 k-points): 47 s on 4 vCPUs (AMD EPYC)."]}}